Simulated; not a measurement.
{"formula": "Fe2Ni5Cu", "space_group": "I4/mmm", "property": "plasma frequency and Fermi velocity", "method": {"name": "r²SCAN", "program": "The DFT code and BoltzTraP2 26.3.1", "known_error": "In our tests on 28 metals, its plasma frequencies missed the measured ones by 13% in the median and were mostly too high, most of all in the magnets Fe and FeSn, at 1.7 and 2.6 times the measured."}, "notes": ["BoltzTraP2 interpolated the bands from 196 irreducible k-points. The sums over the Fermi surface are at 300 K, without spin–orbit coupling. The plasma frequency is Drude's, unscreened. All electrons are taken to have one mean free path λ, which isn't calculated. Correlations that make electrons heavier are left out.", "These are the figures of the magnetic order that is given, and can change much with that order.", "The remaining notes are on the crystal's structure and ground state.", "r²SCAN puts the magnetic metals Cr, Fe and Co too low in energy beside many of their compounds, so one that has been made can seem unstable, most of all where that element is among its competing phases.", "r²SCAN can give a metal moments that are too large, or that the real one lacks, and can choose the wrong order."], "values": {"plasma_frequency_eV": 6.52, "rms_fermi_velocity_1e5_m_per_s": 6.25, "resistivity_times_mean_free_path_1e-16_ohm_m2": 9.63, "lowest_plasma_frequency_eV": 6.48, "highest_plasma_frequency_eV": 6.58, "resistivity_times_mean_free_path_along_best_axis_1e-16_ohm_m2": 9.43, "resistivity_times_mean_free_path_along_worst_axis_1e-16_ohm_m2": 10.1, "spin_polarisation_of_current_percent": 75}, "structure": {"cell": {"a": 5.037, "c": 6.921}, "sites": [["Fe", "4c", 0, 0.5, 0], ["Ni", "2a", 0, 0, 0], ["Ni", "8f", 0.25, 0.25, 0.25], ["Cu", "2b", 0, 0, 0.5]], "relaxed_in": "r²SCAN", "starting_structure": "a calculated one from the Alexandria database"}, "ground_state": {"method": "r²SCAN", "program": "dft", "energy_above_hull_meV_per_atom": 35, "magnetic_order": "ferromagnetic"}, "notes_on_the_results": {"notes": ["The plasma frequency is 6.48 eV in the ab plane and 6.58 along c, with a root mean square of 6.52.", "The resistivity times λ is 9.43 × 10⁻¹⁶ Ω m² in the ab plane and 10.1 along c, with a harmonic mean of 9.63.", "The mean plasma frequency is 6.09 eV for the majority spin and 2.32 eV for the minority spin, which add in squares. In these sums the two spins have 0.13 and 0.33 states per eV and atom, with root-mean-square velocities of 10.9 and 2.64 × 10⁵ m/s. With one relaxation time, the current's spin polarisation is 75%, in favour of the majority spin."]}, "run_times": {"this_property": ["r²SCAN single point with band energies, 3 runs (8 atoms, 10×10×10 k-mesh, spin-polarised): from 8 s (bands at 102 k-points) to 23 s (bands at 320 k-points) on 16 vCPUs (AMD EPYC), summing to 50 s.", "BoltzTraP2, band interpolation and Boltzmann transport, 2 runs (8 atoms, 15 bands): 35 s (102 irreducible k-points) and 46 s (196 irreducible k-points) on 4 vCPUs (AMD EPYC).", "Together these used 19 vCPU-minutes."]}}